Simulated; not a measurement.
{"formula": "SrMn3(CO3)4", "space_group": "R32", "property": "electronic permittivity and Born charges", "method": {"name": "HSE06 perturbation theory, with the ions held, on the structure from r²SCAN+U (U = 1.7 eV on Mn), in its magnetic order and averaged over that order's domains", "program": "dft", "known_error": "In our tests of HSE06 on 15 magnetic insulators, beside four in which it gave no value or didn't finish, the electronic permittivity was typically 6% from the measured one, and no crystal's mean error was much over 10%, except in two compounds of Eu, whose values were 20 and 51% too high."}, "notes": ["The indices and the reflectance, at normal incidence, hold well below the gap and above the vibrations, and the polarisability is by Clausius and Mossotti's relation. A single permittivity is a mean over directions, and the single index and the reflectance follow from the mean electronic permittivity. The principal indices are listed lowest first, and the birefringence is their spread.", "Tensors have x along a and y in the plane of a and b, and a Born tensor is that of the atom at its site's listed position, with a row for each direction of the field. An element's sites are numbered in the structure's order.", "The remaining notes are on the crystal's structure and ground state.", "In our tests on oxides of divalent Mn or Ni, the gap in r²SCAN with a U was mostly too narrow, by up to 1.8 eV.", "r²SCAN+U can choose the wrong magnetic order, or give one to a crystal that really has none."], "caution": "Some of these results are doubtful; see the notes after them.", "structure": {"cell": {"a": 9.816, "c": 8.2}, "sites": [["Sr", "3a", 0, 0, 0], ["Mn", "9d", 0.5389, 0, 0], ["C", "3b", 0, 0, 0.5], ["C", "9e", 0.4577, 0, 0.5], ["O", "9e", 0.5896, 0, 0.5], ["O", "9e", 0.8688, 0, 0.5], ["O", "18f", 0.0043, 0.207, 0.1828]], "relaxed_in": "r²SCAN+U (U = 1.7 eV on Mn)", "starting_structure": "a calculated one from the Alexandria database"}, "values": {"electronic_permittivity": 2.86, "refractive_index": 1.69, "principal_refractive_indices": [1.564, 1.752, 1.752], "birefringence": 0.188, "reflectance_below_the_gap": 0.066, "electronic_polarisability_Å3_per_formula_unit": 20.9, "electronic_permittivity_tensor": [[3.07, 0, 0], [0, 3.07, 0], [0, 0, 2.45]], "born_charges_e": [{"site": "Sr", "mean": 2.49, "tensor": [[2.5, 0, 0], [0, 2.5, 0], [0, 0, 2.47]]}, {"site": "Mn", "mean": 2.54, "tensor": [[2.61, 0, 0], [0, 2.57, -0.03], [0, 0.02, 2.44]]}, {"site": "C1", "mean": 2.44, "tensor": [[3.51, 0, 0], [0, 3.51, 0], [0, 0, 0.29]]}, {"site": "C2", "mean": 2.37, "tensor": [[3.4, 0, 0], [0, 3.29, 0.25], [0, 0.38, 0.43]]}, {"site": "O1", "mean": -1.68, "tensor": [[-2.85, 0, 0], [0, -1.25, -0.19], [0, -0.18, -0.95]]}, {"site": "O2", "mean": -1.67, "tensor": [[-2.89, 0, 0], [0, -1.18, -0.28], [0, -0.2, -0.94]]}, {"site": "O3", "mean": -1.6, "tensor": [[-2.65, -0.02, -0.23], [-0.07, -1.21, -0.22], [-0.28, -0.21, -0.95]]}]}, "ground_state": {"method": "r²SCAN+U", "program": "dft", "energy_above_hull_meV_per_atom": 20, "magnetic_order": "antiferromagnetic"}, "notes_on_the_results": {"notes": ["The structure's stability wasn't tested in HSE06. In r²SCAN+U a vibration at Γ is imaginary, at 37i cm⁻¹."]}, "run_times": {"this_property": ["HSE06 single point (40 atoms, 6 k-points, spin-polarised): 38 s on 16 vCPUs (AMD EPYC).", "HSE06 DFPT permittivity and Born charges with their ground state (40 atoms, 6 k-points, further k-points of its own for the field's response, spin-polarised): 5.6 min on 32 vCPUs (AMD EPYC).", "Together these used 3.2 vCPU-hours."]}}